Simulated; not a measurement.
{"property": "migration barrier of a dopant or an impurity", "host": "Si2N2O", "host_structure": "orthorhombic", "guest": "Au", "defect": "interstitial Au", "charge": -1, "unpaired_electrons": 0, "choice_of_charge": "A rough first look in r²SCAN tried the charges +3, +1 and −1, and set aside +3, for which it had no lowest form that held its carriers. This one was taken as the lowest of the rest over part of the gap. It needn't be the stable one at a given Fermi level.", "definition": "The highest point of the lowest path that was found on which the guest can travel without end in at least one direction, counted from the defect's lowest form (a form is a relaxed local minimum), at a fixed charge and spin. As for diffusion in equilibrium, the path needn't pass through that form, though a guest that starts there has to get out of it first. The guest may take a host atom's site while that atom stays beside it (within 3.3 Å for the lowest form, unless the path has a lower one, and about 4.7 Å on the way, or 0.3 Å more in the larger cell). It leaves out the energy to form the defect, and any trapping at others.", "method": "Plane-wave PAW DFT in our DFT code, on the host's r²SCAN lattice, with the supercell fixed and all atoms free. Forms were relaxed from many starts and joined by climbing-image elastic bands, in r²SCAN at 420 eV, in 80 sites with one mean-value k-point. The search then went on from its low forms and hops in 240 sites with the Γ point. In all it took 143 relaxations and 111 bands in r²SCAN. r²SCAN's barrier is from single points on the deciding structures, at 520 eV with one mean-value k-point. HSE06's adds to each of those the change from r²SCAN to HSE06 in the 80-site cell, where both relaxed the forms and the bands. HSE06 had no search of its own. The barrier has no spin polarisation. Single points at 420 eV, with the searches' k-points, then tested the lowest form and the highest saddle against r²SCAN's triplet and, if that lay under 2.5 eV above, against a start with opposite spins. Warnings about magnetism can come from those. A charged cell has a uniform background, and no correction, which would nearly cancel in a barrier. There is no zero-point, thermal, spin–orbit or added dispersion term.", "known_errors": "Against measured barriers of interstitials, r²SCAN missed 13 in covalent semiconductors, mostly silicon, by 0.11 eV on average (at worst 0.75 too low); 5 of H, Li and He in TiO₂, SnO₂ and In₂O₃ by 0.42 eV on average (at worst 1.15 too low); and 10 loosely measured ones, most in nitrides, by 0.43 eV on average (at worst 1.15 too low). HSE06 did about as well. None was of a halogen or in HfO₂, ZrO₂ or Al₂O₃, and a measured barrier can include trapping or be along a harder direction. The search can miss a lower form or path. A second one, with other random starts and twice the effort, moved 3 of 97 barriers by over 0.1 eV. VASP, on the same structures, came within 0.02 eV of 18 r²SCAN barriers of closed-shell defects in hosts with a gap, on average, and 0.11 at worst.", "migration_barrier_eV": {"r2SCAN": 0.58, "HSE06": 0.57}, "r2SCAN_barrier_is_for_travel": "along [0 0 1]", "directions": {"about": "These are r²SCAN's as relaxed, and those by extent count from form A. Directions and planes are in the conventional cell, and stand for their equivalents, which together may span more dimensions than one path does. All but the lowest had a lighter search, and so are upper bounds.", "r2SCAN_barriers_by_extent_of_travel_eV": {"along [0 0 1]": 0.58}}, "path": {"about": "Structures and energies here are r²SCAN's as relaxed, before the final single points, and energies count from form A. A letter stands for all of a form's copies by symmetry, and a hop may be taken either way. Up to five of the lowest forms are listed, with those on the path. Other atoms than those named may lie well off their sites.", "forms": {"A": {"r2SCAN_energy_eV": 0.0, "is": "Au between the sites. Nearest to the guest are 2 Si at 2.54 Å, 2 O at 2.67 to 2.76 Å, 6 N at 2.88 to 3.09 Å, 2 Si at 2.97 Å and 1 O at 3.13 Å."}, "B": {"r2SCAN_energy_eV": 0.06, "is": "Au between the sites. Nearest to the guest are 2 Si at 2.41 Å, 1 O at 2.42 Å, 1 O at 2.67 Å and 4 N at 2.78 to 2.86 Å."}, "C": {"r2SCAN_energy_eV": 0.15, "is": "Au between the sites. Nearest to the guest are 2 O at 2.68 to 2.71 Å, 6 N at 2.80 to 3.10 Å, 4 Si at 2.85 to 2.89 Å, 4 Si at 3.13 to 3.23 Å and at least 2 O at 3.15 to 3.22 Å."}, "D": {"r2SCAN_energy_eV": 2.16, "is": "Au between the sites, with a displaced O atom 2.9 Å from it. Nearest to the guest are 2 N at 2.15 Å and 2 Si at 2.20 Å."}, "E": {"r2SCAN_energy_eV": 5.2, "is": "Au 0.9 Å from a site of Si, with a displaced Si atom 2.3 Å from it. Nearest to the guest are 2 N at 1.98 to 2.16 Å, 1 O at 2.14 Å and 1 Si at 2.33 Å."}}, "hops": [{"hop": 1, "between": ["A", "A"], "largest_moves": "Au by 2.5 Å", "r2SCAN_energies_along_it_eV": [0.0, 0.08, 0.37, 0.58, 0.51, 0.38, 0.2, 0.07, 0.0], "is_the_highest": true}], "a_sequence_of_hops_that_repeats": [1], "at_the_highest_saddle": "Nearest to the guest are 1 Si at 2.41 Å, 2 O at 2.60 to 2.65 Å, 3 N at 2.76 to 2.88 Å and 2 Si at 2.77 to 2.93 Å."}, "r2SCAN_as_relaxed_by_sites_in_the_supercell_eV": {"80": 0.61, "240": 0.58, "80, for the larger cell's form and saddle": 0.63}, "structures": {"about": "The cells are the host's r²SCAN ones. The atoms are those within 4.5 Å of the guest, in Å from it, as r²SCAN relaxed them. The saddle needn't lie beside the lowest form.", "space_group": "Cmc2_1 (36)", "conventional_cell_ang": [[8.884, 0.0, 0.0], [0.0, 5.501, 0.0], [0.0, 0.0, 4.856]], "supercell_ang": [[8.884, 11.003, 0.0], [8.884, -11.003, 0.0], [8.884, 0.0, -14.568]], "lowest_form": ["Au 0.00 0.00 0.00", "Si 1.51 2.04 -0.04", "Si -1.51 2.04 -0.04", "O 0.00 2.64 -0.34", "O 0.00 -1.50 2.32", "N 2.00 -1.91 -0.81", "N -2.00 -1.91 -0.81", "N 2.64 0.89 -0.79", "N -2.64 0.89 -0.79", "Si 2.90 -0.65 -0.04", "Si -2.90 -0.65 -0.04", "N -2.55 -0.54 1.66", "N 2.55 -0.54 1.66", "O 0.00 -1.49 -2.75", "N 1.93 2.22 1.65", "N -1.93 2.22 1.65", "Si -1.60 -1.76 2.42", "Si 1.60 -1.77 2.42", "Si 1.58 -1.76 -2.48", "Si -1.58 -1.76 -2.48", "O 0.00 -3.68 -0.28", "Si 1.58 -3.40 -0.04", "Si -1.58 -3.40 -0.04", "Si 2.87 0.99 2.39", "Si -2.87 0.99 2.39", "Si 2.90 1.01 -2.47", "Si -2.90 1.01 -2.47", "N 2.50 -0.51 -3.22", "N -2.50 -0.51 -3.22", "N 1.95 -3.27 1.64", "N -1.95 -3.27 1.64", "N 2.15 3.54 -0.84", "N -2.15 3.54 -0.84", "N 1.93 2.23 -3.22", "N -1.93 2.23 -3.22"], "highest_saddle": ["Au 0.00 0.00 0.00", "Si 1.27 -1.77 1.02", "O -0.22 1.89 -1.77", "O -0.30 -2.37 1.14", "N 2.64 -0.69 0.37", "Si 1.37 1.98 -1.36", "N 1.85 2.18 0.29", "N -2.78 -0.69 0.35", "Si -1.86 -1.98 1.10", "Si -1.81 2.01 -1.39", "N -2.18 2.12 0.29", "Si 2.76 0.90 1.05", "Si 2.74 -0.76 -1.34", "N 2.32 0.75 -2.12", "Si -3.08 0.86 1.06", "N 1.78 -1.98 -2.13", "Si -3.08 -0.79 -1.35", "N -2.70 0.73 -2.12", "N -2.18 -2.02 -2.14", "O -0.20 1.66 3.25", "N 2.34 0.78 2.73", "N 1.70 -1.95 2.73", "N 1.85 -3.29 0.26", "N -2.71 0.73 2.74", "Si 1.37 -3.47 -1.35", "O -0.21 3.91 0.81", "Si 1.38 3.64 1.05", "O -0.22 -3.80 -1.55", "N -2.26 -2.05 2.77", "N -2.38 -3.39 0.23", "Si -1.79 3.62 1.05", "Si -1.81 -3.52 -1.36", "Si 1.38 1.99 3.48", "O -0.20 -1.52 -4.03", "Si -1.77 1.97 3.49", "Si 1.38 -1.83 -3.79", "Si 2.66 -0.75 3.47", "N 1.77 3.50 -2.13"]}, "warnings_in_any_run_including_those_set_aside": {"cutoff_below_recommended": "The cutoff of 420 eV is below the recommended 500 eV.", "neb_end_point": "The last end point is at least 0.129 eV higher than another geometry on the same side of the energy maximum, so the barrier from this end point is underestimated.", "barrier_in_doubt": "The path is highest at an end point, so it has no barrier, to the accuracy of force_tolerance."}, "run_times": ["a first look at one charge, with several r²SCAN relaxations side by side, in our DFT code (81 atoms): 228 s on 16 vCPUs (AMD EPYC).", "a stretch of the search, which is many r²SCAN relaxations and elastic bands, in our DFT code, 3 runs (81 to 241 atoms): 513 to 6,230 s each on 16 vCPUs (AMD EPYC).", "r²SCAN single point, in our DFT code, 2 runs (81 atoms): 19 to 20 s each on 16 vCPUs (AMD EPYC).", "r²SCAN single point, at the higher cutoff and on the finer mesh, in our DFT code, 6 runs (241 atoms): 42 to 53 s each on 16 vCPUs (AMD EPYC).", "relaxations in r²SCAN and then in HSE06, in our DFT code, 3 runs (81 atoms): 45 to 72 s each on 16 vCPUs (AMD EPYC).", "elastic bands in r²SCAN and then in HSE06, with their ends' relaxations, in our DFT code, 3 runs (81 atoms): 264 to 343 s each on 16 vCPUs (AMD EPYC).", "HSE06 single point, in our DFT code (81 atoms): 37 s on 16 vCPUs (AMD EPYC).", "r²SCAN single points that test a closed shell against spin-polarised states, in our DFT code, 3 runs (81 to 241 atoms): 41 to 102 s each on 16 vCPUs (AMD EPYC)."]}